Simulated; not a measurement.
{"formula": "Cs4MnSb2Br12", "space_group": "R-3m", "property": "refractive index and optical absorption", "method": {"name": "r²SCAN+U+rVV10 by independent particles, moved to HSE06's gap, without excitons, local fields, phonons or spin–orbit coupling", "program": "dft", "known_error": "We have no test on magnets, and in our tests on 54 other crystals with direct gaps over 1.2 eV, it missed the refractive index measured below the gap by 3% on average."}, "notes": ["In a magnet one shift for all transitions is crude, and those within an ion's own shell, which colour many such crystals, are missing. If p, d or f levels of Sb form a band edge, spin–orbit coupling mixes them, which can brighten a weak or forbidden transition, though not one that parity forbids, and can shrink the spread between polarisations.", "Spin–orbit coupling, which is left out, narrows the band gap by an estimated 0.06 eV, and may move the onsets by as much.", "The onsets share the error of HSE06's gap. We have no test on such magnets, and in our tests on 44 magnetic insulators of 3d metals HSE06 missed the measured gap by 0.7 eV on average.", "The remaining notes are on the crystal's structure and ground state.", "In our tests on five chlorides and bromides, the gap in r²SCAN with a U was up to 1.5 eV too narrow.", "r²SCAN+U+rVV10 can choose the wrong magnetic order, or give one to a crystal that really has none."], "caution": "Some of these results are doubtful; see the notes after them.", "structure": {"cell": {"a": 7.791, "c": 38.227}, "sites": [["Cs", "6c", 0, 0, 0.1233], ["Cs", "6c", 0, 0, 0.3738], ["Mn", "3a", 0, 0, 0], ["Sb", "6c", 0, 0, 0.2449], ["Br", "18h", 0.1606, 0.8394, 0.9597], ["Br", "18h", 0.1648, 0.8352, 0.2071]], "relaxed_in": "r²SCAN+U+rVV10 (U = 1.7 eV on Mn)", "starting_structure": "a guess, made by putting other elements into another crystal's structure, and relaxing or resizing it with learned potentials"}, "values": {"refractive_index_at_long_wavelengths": 2.05, "electronic_permittivity": 4.22, "refractive_index_at_589_nm": 2.18, "birefringence_at_long_wavelengths": 0.001, "birefringence_at_589_nm": 0.001, "abbe_number": null, "onset_of_direct_absorption_at_1_per_μm_eV": 3.07, "onset_above_band_gap_eV": 0.41, "onset_of_direct_absorption_at_10_per_μm_eV": 3.34, "direct_absorption_at_589_nm_per_μm": 0, "efficiency_of_an_ideal_solar_cell_0.5_μm_thick_by_direct_absorption_percent": 3.9}, "ground_state": {"method": "r²SCAN+U+rVV10", "program": "dft", "energy_above_hull_meV_per_atom": 5, "magnetic_order": "antiferromagnetic"}, "notes_on_the_results": {"notes": ["Every transition is moved up by 0.45 eV, which makes the least direct gap 2.70 eV, as in HSE06. The band gap in HSE06 is 2.66 eV, and without phonons nothing is absorbed between the two. The calculated cell, of 38 atoms, is nearly 4 copies of a smaller one, whose bands it folds together, so the least direct gap here may be an indirect gap of that smaller cell.", "The transition across r²SCAN+U+rVV10's least direct gap is forbidden or nearly so: its Kane energy 2|p|²/m is under 0.01 eV. The first transition at that point whose mean Kane energy is 1 eV or more lies 0.71 eV higher.", "Direct absorption that is under 1 per μm, but can still matter in a thick piece, begins at the least direct gap of 2.70 eV.", "Some polarisation reaches 1 per μm at 3.02 eV, and at 3.19 eV all of them do, a spread of 0.17 eV. By axis, it is first reached at 3.06 eV across c and 3.12 eV along c.", "Up to 10 eV, the mean ε₂, smoothed by 0.1 eV, has peaks of 4.8 at 4.2 eV, 3.9 at 5.9 eV and 4.6 at 8.3 eV.", "The mean index rises by 0.1182 from 656 to 486 nm, for an Abbe number of 10.0, which doesn't count, since the crystal absorbs at or near those wavelengths.", "Sunlight (AM1.5G) offers 4.4 mA/cm² above the band gap of 2.66 eV, of which a film 500 nm thick on a mirror, with no reflection at its front, absorbs 1.8. With only the radiative loss of a perfect absorber with that gap, a film's efficiency would be 3.9%.", "The order of its spins splits polarisations that the given structure makes alike, so the spread of the onsets is unsure, and the birefringence may owe something to that order.", "The remaining notes are on the crystal's structure and ground state.", "The spins lie 7.8 Å or more apart and hardly couple, so they would be paramagnetic at all but the lowest temperatures."]}, "run_times": {"this_property": ["HSE06 single point with band energies (38 atoms, 6 k-points, bands at 4 k-points, spin-polarised): 1.9 min on 32 vCPUs (Intel Xeon).", "PBEsol+U single point (38 atoms, 4 k-points, spin-polarised): 22 s on 4 vCPUs (Intel Xeon).", "HSE06 single point (38 atoms, 6 k-points, spin-polarised): 56 s on 32 vCPUs (Intel Xeon).", "r²SCAN+U+rVV10 single point with independent-particle optics (38 atoms, 64 k-points, 402 bands, k·p interpolation between the k-points, spin-polarised): 7.4 min on 16 vCPUs (Intel Xeon).", "r²SCAN+U+rVV10 single point with independent-particle optics (38 atoms, 64 k-points, 1 k-point for the optics, 86 empty bands, spin-polarised): 2.9 min on 16 vCPUs (Intel Xeon).", "Together these used 4.3 vCPU-hours."]}}